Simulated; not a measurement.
{"material": "amorphous Si₀.₇Al₀.₃O₁.₅₉N₀.₁₈ on 4H-SiC", "family": "amorphous insulators on GaN and silicon carbide", "design": {"channel": "4H-SiC", "host": "Si", "guest": "Al", "share": 0.3, "nitrogen": 0.1}, "what": "one periodic stack of amorphous Si₀.₇Al₀.₃O₁.₅₉N₀.₁₈ and 4H-SiC(0001), with two interfaces", "formula": "Al12C120H24N8O74Si148", "method": "Quenched from the melt with the learned potential PET-MAD, and partly relaxed in r²SCAN with the channel's inner planes held. The barriers use this stack's line-up, HSE06 edges for the channel, and dielectric-dependent PBE0 edges for the vibrating glass. The channel is two mirrored halves, whose backs are capped with hydrogen and face each other across a gap.", "check_against_measurements": {"summary": "Barriers for holes were compared with 18 photoemission values from three groups, mostly of simple oxides on GaN. A change of insulator within one group's values was 0.63 eV off, against 1.03 eV for predicting no change, but among the metal oxides alone it was hardly better than predicting no change. Barriers for electrons failed the same check (1.6 eV off, no better than no change), and oxynitrides, the interface's own dipole and the other properties are unchecked.", "properties": {"barrier for holes": {"bar": "missed, with an error in a change of 0.63 eV, where 0.5 was allowed and predicting no change gives 1.03", "least_change_taken_as_resolved": "0.65 eV"}}, "failed": {"barrier for electrons": "an error in a change of 1.63 eV, against a bar of 0.50 and 1.60 for predicting no change"}}, "known_limit": "Against 12 measured cases on GaN and SiC, ten of this method's conduction edges were within about 0.8 eV, as often high as low. MgO's was about 3 eV too low, and that of an oxide of Al and Ti 1.5 eV too high. So a change in the barrier for electrons between insulators was no better than predicting none.", "caveats": ["By our own rule, a cell is partly crystallised if its cations' strongest Bragg peak is over half a perfect crystal's. Glassy ones have 0.15 to 0.4 of it, and some lie between.", "The hybrid's gaps of these glasses can miss those of real films by about 2 eV either way. Silica's is 9.9 eV against a measured 8.9 (Afanas'ev and Stesmans, 2000), and MgO's barriers on GaN are 2.3 eV for holes and 0.1 for electrons, against a measured 1.2 and 2.8 (Supardan and colleagues, 2019)."], "against_photoemission": "This very pair wasn't compared. In the check's SiO₂ on 4H-SiC, the insulator's conduction edge over the channel's valence edge is 0.13 eV above one group's measured value, and the barrier for holes is 0.88 eV above one group's measured value. Nitrogen moves the valence edge, and this design may miss by another amount.", "quench_ps": 13.8, "partly_crystallised": false, "strongest_bragg_peak_of_the_cations": 0.182, "barriers_ev": {"electrons": 2.588, "holes": 2.362}, "r2scan_gap_at_one_k_point_ev": 2.236, "largest_force_left_ev_angstrom": 0.127, "structure_from_learned_potential": {"lattice_angstrom": [[9.228, 5.328, 0.0], [-9.228, 5.328, 0.0], [0.0, 0.0, 45.787]], "sites_fractional": [["Si", 0.9955, 0.5006, 0.5955], ["Si", 0.1638, 0.833, 0.5977], ["Si", 0.9966, 0.9984, 0.5969], ["Si", 0.1622, 0.3417, 0.597], ["Si", 0.3311, 0.6714, 0.5963], ["Si", 0.3293, 0.1757, 0.5995], ["Si", 0.4969, 0.5051, 0.5981], ["Si", 0.6655, 0.8369, 0.6013], ["Si", 0.4892, 0.9918, 0.6031], ["Si", 0.6634, 0.3416, 0.6019], ["Si", 0.8312, 0.6692, 0.5987], ["Si", 0.8369, 0.1699, 0.5985], ["C", 0.1636, 0.6686, 0.5832], ["C", 0.3315, 0.0052, 0.587], ["C", 0.1621, 0.1704, 0.5851], ["C", 0.3319, 0.5041, 0.5835], ["C", 0.5011, 0.8374, 0.5854], ["C", 0.4982, 0.3372, 0.5854], ["C", 0.6645, 0.6704, 0.586], ["C", 0.8302, 0.9995, 0.5849], ["C", 0.6619, 0.1674, 0.5897], ["C", 0.8282, 0.5013, 0.5849], ["C", 0.9988, 0.8343, 0.5839], ["C", 0.9968, 0.3356, 0.5827], ["Si", 0.1661, 0.6671, 0.5427], ["Si", 0.3337, 0.0015, 0.5445], ["Si", 0.1659, 0.1672, 0.5435], ["Si", 0.3333, 0.5007, 0.5429], ["Si", 0.5012, 0.8348, 0.544], ["Si", 0.5001, 0.3338, 0.544], ["Si", 0.6661, 0.6677, 0.5441], ["Si", 0.8322, 0.9993, 0.5436], ["Si", 0.6649, 0.1665, 0.5453], ["Si", 0.8316, 0.4998, 0.5436], ["Si", 0.9998, 0.8332, 0.5431], ["Si", 0.9996, 0.3333, 0.5425], ["C", 0.1667, 0.5, 0.5299], ["C", 0.3333, 0.8333, 0.5299], ["C", 0.1667, 1.0, 0.5299], ["C", 0.3333, 0.3333, 0.5299], ["C", 0.5, 0.6667, 0.5299], ["C", 0.5, 0.1667, 0.5299], ["C", 0.6667, 0.5, 0.5299], ["C", 0.8333, 0.8333, 0.5299], ["C", 0.6667, 1.0, 0.5299], ["C", 0.8333, 0.3333, 0.5299], ["C", 0.0, 0.6667, 0.5299], ["C", 0.0, 0.1667, 0.5299], ["Si", 0.1667, 0.5, 0.4885], ["Si", 0.3333, 0.8333, 0.4885], ["Si", 0.1667, 1.0, 0.4885], ["Si", 0.3333, 0.3333, 0.4885], ["Si", 0.5, 0.6667, 0.4885], ["Si", 0.5, 0.1667, 0.4885], ["Si", 0.6667, 0.5, 0.4885], ["Si", 0.8333, 0.8333, 0.4885], ["Si", 0.6667, 1.0, 0.4885], ["Si", 0.8333, 0.3333, 0.4885], ["Si", 0.0, 0.6667, 0.4885], ["Si", 0.0, 0.1667, 0.4885], ["C", 0.1667, 0.6667, 0.4748], ["C", 0.3333, 0.0, 0.4748], ["C", 0.1667, 0.1667, 0.4748], ["C", 0.3333, 0.5, 0.4748], ["C", 0.5, 0.8333, 0.4748], ["C", 0.5, 0.3333, 0.4748], ["C", 0.6667, 0.6667, 0.4748], ["C", 0.8333, 0.0, 0.4748], ["C", 0.6667, 0.1667, 0.4748], ["C", 0.8333, 0.5, 0.4748], ["C", 0.0, 0.8333, 0.4748], ["C", 0.0, 0.3333, 0.4748], ["Si", 0.1667, 0.6667, 0.4335], ["Si", 0.3333, 0.0, 0.4335], ["Si", 0.1667, 0.1667, 0.4335], ["Si", 0.3333, 0.5, 0.4335], ["Si", 0.5, 0.8333, 0.4335], ["Si", 0.5, 0.3333, 0.4335], ["Si", 0.6667, 0.6667, 0.4335], ["Si", 0.8333, 0.0, 0.4335], ["Si", 0.6667, 0.1667, 0.4335], ["Si", 0.8333, 0.5, 0.4335], ["Si", 0.0, 0.8333, 0.4335], ["Si", 0.0, 0.3333, 0.4335], ["C", 1.0, 0.5, 0.4199], ["C", 0.1667, 0.8333, 0.4199], ["C", 0.0, 0.0, 0.4199], ["C", 0.1667, 0.3333, 0.4199], ["C", 0.3333, 0.6667, 0.4199], ["C", 0.3333, 0.1667, 0.4199], ["C", 0.5, 0.5, 0.4199], ["C", 0.6667, 0.8333, 0.4199], ["C", 0.5, 1.0, 0.4199], ["C", 0.6667, 0.3333, 0.4199], ["C", 0.8333, 0.6667, 0.4199], ["C", 0.8333, 0.1667, 0.4199], ["Si", 1.0, 0.5, 0.3786], ["Si", 0.1667, 0.8333, 0.3786], ["Si", 0.0, 0.0, 0.3786], ["Si", 0.1667, 0.3333, 0.3786], ["Si", 0.3333, 0.6667, 0.3786], ["Si", 0.3333, 0.1667, 0.3786], ["Si", 0.5, 0.5, 0.3786], ["Si", 0.6667, 0.8333, 0.3786], ["Si", 0.5, 1.0, 0.3786], ["Si", 0.6667, 0.3333, 0.3786], ["Si", 0.8333, 0.6667, 0.3786], ["Si", 0.8333, 0.1667, 0.3786], ["C", 0.1667, 0.6667, 0.3648], ["C", 0.3333, 0.0, 0.3648], ["C", 0.1667, 0.1667, 0.3648], ["C", 0.3333, 0.5, 0.3648], ["C", 0.5, 0.8333, 0.3648], ["C", 0.5, 0.3333, 0.3648], ["C", 0.6667, 0.6667, 0.3648], ["C", 0.8333, 0.0, 0.3648], ["C", 0.6667, 0.1667, 0.3648], ["C", 0.8333, 0.5, 0.3648], ["C", 0.0, 0.8333, 0.3648], ["C", 0.0, 0.3333, 0.3648], ["H", 0.1667, 0.6667, 0.3414], ["H", 0.3333, 0.0, 0.3414], ["H", 0.1667, 0.1667, 0.3414], ["H", 0.3333, 0.5, 0.3414], ["H", 0.5, 0.8333, 0.3414], ["H", 0.5, 0.3333, 0.3414], ["H", 0.6667, 0.6667, 0.3414], ["H", 0.8333, 0.0, 0.3414], ["H", 0.6667, 0.1667, 0.3414], ["H", 0.8333, 0.5, 0.3414], ["H", 0.0, 0.8333, 0.3414], ["H", 0.0, 0.3333, 0.3414], ["Si", 0.0035, 0.5118, 0.0022], ["Si", 0.1719, 0.8385, 0.0002], ["Si", 0.9967, 0.996, 0.9981], ["Si", 0.1633, 0.3417, 0.9997], ["Si", 0.3372, 0.6724, 0.0019], ["Si", 0.3368, 0.1657, 0.9986], ["Si", 0.5069, 0.4998, 0.9992], ["Si", 0.6619, 0.834, 0.0012], ["Si", 0.499, 0.0006, 0.0017], ["Si", 0.6744, 0.3325, 0.0001], ["Si", 0.8293, 0.6686, 0.9994], ["Si", 0.8359, 0.1666, 0.0015], ["C", 0.1714, 0.673, 0.0153], ["C", 0.3336, 0.0033, 0.0152], ["C", 0.1661, 0.1705, 0.0099], ["C", 0.3359, 0.5009, 0.0122], ["C", 0.4987, 0.8357, 0.0154], ["C", 0.5031, 0.3317, 0.0126], ["C", 0.6654, 0.668, 0.0143], ["C", 0.8346, 0.9993, 0.0138], ["C", 0.6688, 0.165, 0.0142], ["C", 0.834, 0.5044, 0.0139], ["C", 0.0008, 0.8335, 0.0124], ["C", 0.9996, 0.3389, 0.0143], ["Si", 0.1677, 0.6685, 0.0558], ["Si", 0.3333, 0.0006, 0.0556], ["Si", 0.1665, 0.1674, 0.054], ["Si", 0.3338, 0.4997, 0.0548], ["Si", 0.4994, 0.8337, 0.0559], ["Si", 0.5006, 0.3327, 0.0545], ["Si", 0.6664, 0.6667, 0.0551], ["Si", 0.8337, 0.9994, 0.0551], ["Si", 0.6668, 0.1663, 0.0554], ["Si", 0.8331, 0.501, 0.0552], ["Si", 0.9999, 0.8332, 0.0545], ["Si", 0.0001, 0.3343, 0.0555], ["C", 0.1667, 0.5, 0.0686], ["C", 0.3333, 0.8333, 0.0686], ["C", 0.1667, 1.0, 0.0686], ["C", 0.3333, 0.3333, 0.0686], ["C", 0.5, 0.6667, 0.0686], ["C", 0.5, 0.1667, 0.0686], ["C", 0.6667, 0.5, 0.0686], ["C", 0.8333, 0.8333, 0.0686], ["C", 0.6667, 1.0, 0.0686], ["C", 0.8333, 0.3333, 0.0686], ["C", 0.0, 0.6667, 0.0686], ["C", 0.0, 0.1667, 0.0686], ["Si", 0.1667, 0.5, 0.11], ["Si", 0.3333, 0.8333, 0.11], ["Si", 0.1667, 1.0, 0.11], ["Si", 0.3333, 0.3333, 0.11], ["Si", 0.5, 0.6667, 0.11], ["Si", 0.5, 0.1667, 0.11], ["Si", 0.6667, 0.5, 0.11], ["Si", 0.8333, 0.8333, 0.11], ["Si", 0.6667, 1.0, 0.11], ["Si", 0.8333, 0.3333, 0.11], ["Si", 0.0, 0.6667, 0.11], ["Si", 0.0, 0.1667, 0.11], ["C", 0.1667, 0.6667, 0.1238], ["C", 0.3333, 0.0, 0.1238], ["C", 0.1667, 0.1667, 0.1238], ["C", 0.3333, 0.5, 0.1238], ["C", 0.5, 0.8333, 0.1238], ["C", 0.5, 0.3333, 0.1238], ["C", 0.6667, 0.6667, 0.1238], ["C", 0.8333, 0.0, 0.1238], ["C", 0.6667, 0.1667, 0.1238], ["C", 0.8333, 0.5, 0.1238], ["C", 0.0, 0.8333, 0.1238], ["C", 0.0, 0.3333, 0.1238], ["Si", 0.1667, 0.6667, 0.165], ["Si", 0.3333, 0.0, 0.165], ["Si", 0.1667, 0.1667, 0.165], ["Si", 0.3333, 0.5, 0.165], ["Si", 0.5, 0.8333, 0.165], ["Si", 0.5, 0.3333, 0.165], ["Si", 0.6667, 0.6667, 0.165], ["Si", 0.8333, 0.0, 0.165], ["Si", 0.6667, 0.1667, 0.165], ["Si", 0.8333, 0.5, 0.165], ["Si", 0.0, 0.8333, 0.165], ["Si", 0.0, 0.3333, 0.165], ["C", 1.0, 0.5, 0.1786], ["C", 0.1667, 0.8333, 0.1786], ["C", 0.0, 0.0, 0.1786], ["C", 0.1667, 0.3333, 0.1786], ["C", 0.3333, 0.6667, 0.1786], ["C", 0.3333, 0.1667, 0.1786], ["C", 0.5, 0.5, 0.1786], ["C", 0.6667, 0.8333, 0.1786], ["C", 0.5, 1.0, 0.1786], ["C", 0.6667, 0.3333, 0.1786], ["C", 0.8333, 0.6667, 0.1786], ["C", 0.8333, 0.1667, 0.1786], ["Si", 1.0, 0.5, 0.22], ["Si", 0.1667, 0.8333, 0.22], ["Si", 0.0, 0.0, 0.22], ["Si", 0.1667, 0.3333, 0.22], ["Si", 0.3333, 0.6667, 0.22], ["Si", 0.3333, 0.1667, 0.22], ["Si", 0.5, 0.5, 0.22], ["Si", 0.6667, 0.8333, 0.22], ["Si", 0.5, 1.0, 0.22], ["Si", 0.6667, 0.3333, 0.22], ["Si", 0.8333, 0.6667, 0.22], ["Si", 0.8333, 0.1667, 0.22], ["C", 0.1667, 0.6667, 0.2337], ["C", 0.3333, 0.0, 0.2337], ["C", 0.1667, 0.1667, 0.2337], ["C", 0.3333, 0.5, 0.2337], ["C", 0.5, 0.8333, 0.2337], ["C", 0.5, 0.3333, 0.2337], ["C", 0.6667, 0.6667, 0.2337], ["C", 0.8333, 0.0, 0.2337], ["C", 0.6667, 0.1667, 0.2337], ["C", 0.8333, 0.5, 0.2337], ["C", 0.0, 0.8333, 0.2337], ["C", 0.0, 0.3333, 0.2337], ["H", 0.1667, 0.6667, 0.2571], ["H", 0.3333, 0.0, 0.2571], ["H", 0.1667, 0.1667, 0.2571], ["H", 0.3333, 0.5, 0.2571], ["H", 0.5, 0.8333, 0.2571], ["H", 0.5, 0.3333, 0.2571], ["H", 0.6667, 0.6667, 0.2571], ["H", 0.8333, 0.0, 0.2571], ["H", 0.6667, 0.1667, 0.2571], ["H", 0.8333, 0.5, 0.2571], ["H", 0.0, 0.8333, 0.2571], ["H", 0.0, 0.3333, 0.2571], ["Si", 0.6904, 0.3877, 0.6725], ["N", 0.2437, 0.5625, 0.7315], ["O", 0.9824, 0.5803, 0.8826], ["O", 0.56, 0.2692, 0.8088], ["Si", 0.3295, 0.7917, 0.6582], ["O", 0.9325, 0.9937, 0.7342], ["O", 0.3181, 0.9489, 0.7882], ["O", 0.8565, 0.1692, 0.966], ["O", 0.6276, 0.6723, 0.9211], ["O", 0.716, 0.3986, 0.8627], ["O", 0.4773, 0.5334, 0.7321], ["Al", 0.0005, 0.8217, 0.6492], ["N", 0.0505, 0.9575, 0.8485], ["N", 0.9075, 0.354, 0.9223], ["Si", 0.3439, 0.9956, 0.9499], ["O", 0.77, 0.0711, 0.7694], ["Al", 0.9196, 0.0728, 0.655], ["N", 0.1761, 0.3683, 0.635], ["Si", 0.3269, 0.3617, 0.647], ["O", 0.091, 0.4584, 0.8088], ["O", 0.1537, 0.8223, 0.6336], ["O", 0.4048, 0.8232, 0.7468], ["O", 0.6193, 0.1907, 0.9164], ["Al", 0.199, 0.7093, 0.7482], ["O", 0.8512, 0.2646, 0.7287], ["Al", 0.6122, 0.8224, 0.9302], ["O", 0.6591, 0.3741, 0.637], ["O", 0.0541, 0.1383, 0.6807], ["O", 0.0356, 0.6259, 0.7215], ["O", 0.7064, 0.3275, 0.9658], ["Si", 0.6138, 0.5017, 0.7264], ["O", 0.2635, 0.0961, 0.6989], ["Al", 0.4749, 0.9506, 0.7763], ["O", 0.0288, 0.2367, 0.7719], ["Si", 0.5149, 0.0464, 0.8967], ["Si", 0.0936, 0.453, 0.652], ["O", 0.1353, 0.3784, 0.9614], ["O", 0.9917, 0.4828, 0.6309], ["O", 0.8405, 0.959, 0.8121], ["Si", 0.7113, 0.9255, 0.7895], ["O", 0.9867, 0.901, 0.9052], ["O", 0.585, 0.4132, 0.6952], ["O", 0.779, 0.0404, 0.6806], ["Si", 0.7387, 0.9762, 0.8869], ["O", 0.855, 0.3753, 0.7786], ["O", 0.3199, 0.6788, 0.6313], ["Si", 0.963, 0.9988, 0.9284], ["O", 0.7695, 0.8656, 0.8696], ["O", 0.1863, 0.2478, 0.7315], ["O", 0.999, 0.359, 0.6817], ["Si", 0.2023, 0.2054, 0.6968], ["O", 0.8083, 0.6641, 0.964], ["Al", 0.632, 0.8658, 0.6742], ["O", 0.3245, 0.6638, 0.9655], ["O", 0.3738, 0.1822, 0.7611], ["Si", 0.8588, 0.5495, 0.8574], ["O", 0.5268, 0.4931, 0.964], ["Si", 0.0501, 0.12, 0.7534], ["Si", 0.0276, 0.4722, 0.8961], ["Al", 0.443, 0.7134, 0.7201], ["O", 0.0507, 0.3892, 0.8694], ["O", 0.8355, 0.6822, 0.8645], ["O", 0.8438, 0.6843, 0.6337], ["O", 0.5629, 0.9067, 0.8025], ["Si", 0.1289, 0.336, 0.7998], ["O", 0.198, 0.9018, 0.738], ["Si", 0.7841, 0.2238, 0.7607], ["O", 0.8502, 0.5262, 0.6808], ["O", 0.4745, 0.4974, 0.6341], ["O", 0.8549, 0.1331, 0.8756], ["O", 0.0441, 0.1764, 0.9244], ["Si", 0.7357, 0.3389, 0.9306], ["O", 0.3401, 0.1393, 0.963], ["Si", 0.1896, 0.9224, 0.7012], ["O", 0.9899, 0.9785, 0.6338], ["Si", 0.6682, 0.5771, 0.9414], ["O", 0.0847, 0.6543, 0.7779], ["O", 0.6364, 0.8331, 0.9671], ["O", 0.0322, 0.5446, 0.9668], ["O", 0.1775, 0.6025, 0.6722], ["O", 0.4525, 0.9475, 0.6382], ["Al", 0.3009, 0.4401, 0.7478], ["O", 0.317, 0.3592, 0.6822], ["Al", 0.6409, 0.2444, 0.8409], ["O", 0.3211, 0.2127, 0.6348], ["Al", 0.7737, 0.8203, 0.7348], ["N", 0.78, 0.6553, 0.7248], ["O", 0.288, 0.4055, 0.7854], ["O", 0.1132, 0.0425, 0.7764], ["Si", 0.5382, 0.2651, 0.7745], ["N", 0.0586, 0.2183, 0.8287], ["Si", 0.9721, 0.2593, 0.9409], ["O", 0.5242, 0.0984, 0.8637], ["O", 0.3594, 0.9853, 0.9154], ["Al", 0.8176, 0.2133, 0.6926], ["Si", 0.2486, 0.0162, 0.7672], ["O", 0.6356, 0.8049, 0.7109], ["O", 0.6816, 0.2388, 0.6806], ["Si", 0.9831, 0.5146, 0.7969], ["Si", 0.9381, 0.2508, 0.8496], ["O", 0.6775, 0.8505, 0.6373], ["O", 0.7111, 0.4738, 0.9227], ["N", 0.0171, 0.8247, 0.6887], ["N", 0.5699, 0.9198, 0.9001], ["O", 0.2897, 0.8735, 0.6848], ["Si", 0.9974, 0.0379, 0.8268], ["O", 0.6152, 0.41, 0.7549], ["O", 0.599, 0.1531, 0.7628], ["O", 0.9872, 0.9776, 0.9625], ["O", 0.8766, 0.177, 0.6327], ["O", 0.1978, 0.8565, 0.9643], ["Si", 0.9176, 0.8516, 0.871], ["Si", 0.9137, 0.6583, 0.7047], ["O", 0.9195, 0.5591, 0.8243], ["O", 0.4444, 0.7707, 0.6806], ["O", 0.806, 0.2442, 0.8319], ["O", 0.6912, 0.7972, 0.7686], ["Si", 0.1721, 0.5518, 0.9508], ["Al", 0.0955, 0.513, 0.706], ["O", 0.1769, 0.56, 0.9161], ["O", 0.4826, 0.9959, 0.9661], ["O", 0.798, 0.9672, 0.9217]]}, "structure_after_r2scan": {"lattice_angstrom": [[9.228, 5.328, 0.0], [-9.228, 5.328, 0.0], [0.0, 0.0, 45.787]], "sites_fractional": [["Si", 0.9996, 0.4997, 0.5963], ["Si", 0.1652, 0.8333, 0.5974], ["Si", 0.9979, 0.9968, 0.5968], ["Si", 0.1648, 0.3386, 0.5968], ["Si", 0.3333, 0.6711, 0.5963], ["Si", 0.3321, 0.1728, 0.5989], ["Si", 0.4991, 0.5032, 0.5978], ["Si", 0.6673, 0.8341, 0.6007], ["Si", 0.494, 0.9923, 0.6021], ["Si", 0.6665, 0.3397, 0.6018], ["Si", 0.8336, 0.668, 0.5989], ["Si", 0.8391, 0.1683, 0.5987], ["C", 0.1654, 0.668, 0.5834], ["C", 0.3344, 0.004, 0.5865], ["C", 0.1641, 0.168, 0.5848], ["C", 0.3336, 0.5033, 0.5837], ["C", 0.503, 0.8361, 0.5849], ["C", 0.5011, 0.3358, 0.5852], ["C", 0.6664, 0.6682, 0.5858], ["C", 0.8318, 0.9986, 0.5848], ["C", 0.6651, 0.1669, 0.5895], ["C", 0.8319, 0.5003, 0.5854], ["C", 0.9994, 0.8332, 0.5836], ["C", 0.999, 0.3344, 0.583], ["Si", 0.1661, 0.6668, 0.5429], ["Si", 0.3342, 0.0011, 0.5443], ["Si", 0.166, 0.1667, 0.5434], ["Si", 0.3335, 0.5007, 0.543], ["Si", 0.5013, 0.8343, 0.5439], ["Si", 0.5007, 0.3336, 0.544], ["Si", 0.6664, 0.6671, 0.5441], ["Si", 0.8324, 0.9991, 0.5437], ["Si", 0.6656, 0.1663, 0.5453], ["Si", 0.8324, 0.4997, 0.5439], ["Si", 0.9996, 0.833, 0.5431], ["Si", 0.9999, 0.3332, 0.5428], ["C", 0.1667, 0.5, 0.5299], ["C", 0.3333, 0.8333, 0.5299], ["C", 0.1667, 1.0, 0.5299], ["C", 0.3333, 0.3333, 0.5299], ["C", 0.5, 0.6667, 0.5299], ["C", 0.5, 0.1667, 0.5299], ["C", 0.6667, 0.5, 0.5299], ["C", 0.8333, 0.8333, 0.5299], ["C", 0.6667, 1.0, 0.5299], ["C", 0.8333, 0.3333, 0.5299], ["C", 0.0, 0.6667, 0.5299], ["C", 0.0, 0.1667, 0.5299], ["Si", 0.1667, 0.5, 0.4885], ["Si", 0.3333, 0.8333, 0.4885], ["Si", 0.1667, 1.0, 0.4885], ["Si", 0.3333, 0.3333, 0.4885], ["Si", 0.5, 0.6667, 0.4885], ["Si", 0.5, 0.1667, 0.4885], ["Si", 0.6667, 0.5, 0.4885], ["Si", 0.8333, 0.8333, 0.4885], ["Si", 0.6667, 1.0, 0.4885], ["Si", 0.8333, 0.3333, 0.4885], ["Si", 0.0, 0.6667, 0.4885], ["Si", 0.0, 0.1667, 0.4885], ["C", 0.1667, 0.6667, 0.4748], ["C", 0.3333, 0.0, 0.4748], ["C", 0.1667, 0.1667, 0.4748], ["C", 0.3333, 0.5, 0.4748], ["C", 0.5, 0.8333, 0.4748], ["C", 0.5, 0.3333, 0.4748], ["C", 0.6667, 0.6667, 0.4748], ["C", 0.8333, 0.0, 0.4748], ["C", 0.6667, 0.1667, 0.4748], ["C", 0.8333, 0.5, 0.4748], ["C", 0.0, 0.8333, 0.4748], ["C", 0.0, 0.3333, 0.4748], ["Si", 0.1667, 0.6667, 0.4335], ["Si", 0.3333, 0.0, 0.4335], ["Si", 0.1667, 0.1667, 0.4335], ["Si", 0.3333, 0.5, 0.4335], ["Si", 0.5, 0.8333, 0.4335], ["Si", 0.5, 0.3333, 0.4335], ["Si", 0.6667, 0.6667, 0.4335], ["Si", 0.8333, 0.0, 0.4335], ["Si", 0.6667, 0.1667, 0.4335], ["Si", 0.8333, 0.5, 0.4335], ["Si", 0.0, 0.8333, 0.4335], ["Si", 0.0, 0.3333, 0.4335], ["C", 1.0, 0.5, 0.4199], ["C", 0.1667, 0.8333, 0.4199], ["C", 0.0, 0.0, 0.4199], ["C", 0.1667, 0.3333, 0.4199], ["C", 0.3333, 0.6667, 0.4199], ["C", 0.3333, 0.1667, 0.4199], ["C", 0.5, 0.5, 0.4199], ["C", 0.6667, 0.8333, 0.4199], ["C", 0.5, 1.0, 0.4199], ["C", 0.6667, 0.3333, 0.4199], ["C", 0.8333, 0.6667, 0.4199], ["C", 0.8333, 0.1667, 0.4199], ["Si", 1.0, 0.5, 0.3786], ["Si", 0.1667, 0.8333, 0.3786], ["Si", 0.0, 0.0, 0.3786], ["Si", 0.1667, 0.3333, 0.3786], ["Si", 0.3333, 0.6667, 0.3786], ["Si", 0.3333, 0.1667, 0.3786], ["Si", 0.5, 0.5, 0.3786], ["Si", 0.6667, 0.8333, 0.3786], ["Si", 0.5, 1.0, 0.3786], ["Si", 0.6667, 0.3333, 0.3786], ["Si", 0.8333, 0.6667, 0.3786], ["Si", 0.8333, 0.1667, 0.3786], ["C", 0.1667, 0.6667, 0.3648], ["C", 0.3333, 0.0, 0.3648], ["C", 0.1667, 0.1667, 0.3648], ["C", 0.3333, 0.5, 0.3648], ["C", 0.5, 0.8333, 0.3648], ["C", 0.5, 0.3333, 0.3648], ["C", 0.6667, 0.6667, 0.3648], ["C", 0.8333, 0.0, 0.3648], ["C", 0.6667, 0.1667, 0.3648], ["C", 0.8333, 0.5, 0.3648], ["C", 0.0, 0.8333, 0.3648], ["C", 0.0, 0.3333, 0.3648], ["H", 0.1667, 0.6667, 0.3414], ["H", 0.3333, 0.0, 0.3414], ["H", 0.1667, 0.1667, 0.3414], ["H", 0.3333, 0.5, 0.3414], ["H", 0.5, 0.8333, 0.3414], ["H", 0.5, 0.3333, 0.3414], ["H", 0.6667, 0.6667, 0.3414], ["H", 0.8333, 0.0, 0.3414], ["H", 0.6667, 0.1667, 0.3414], ["H", 0.8333, 0.5, 0.3414], ["H", 0.0, 0.8333, 0.3414], ["H", 0.0, 0.3333, 0.3414], ["Si", 0.0037, 0.5084, 0.0018], ["Si", 0.172, 0.8358, 0.9999], ["Si", 0.997, 0.9935, 0.9984], ["Si", 0.1636, 0.3379, 0.9997], ["Si", 0.3372, 0.6694, 0.0016], ["Si", 0.3371, 0.1631, 0.9984], ["Si", 0.507, 0.4968, 0.999], ["Si", 0.6619, 0.8313, 0.001], ["Si", 0.4995, 0.9983, 0.0015], ["Si", 0.6748, 0.3299, 0.9998], ["Si", 0.8293, 0.6656, 0.9992], ["Si", 0.8359, 0.1638, 0.0013], ["C", 0.1713, 0.6704, 0.015], ["C", 0.3339, 0.0009, 0.0151], ["C", 0.1667, 0.1679, 0.01], ["C", 0.3364, 0.4983, 0.0121], ["C", 0.4988, 0.8333, 0.0152], ["C", 0.5034, 0.3292, 0.0126], ["C", 0.6656, 0.6658, 0.0141], ["C", 0.8345, 0.9968, 0.0138], ["C", 0.6691, 0.163, 0.0141], ["C", 0.8344, 0.5019, 0.0136], ["C", 0.0009, 0.8308, 0.0124], ["C", 0.9998, 0.3362, 0.0142], ["Si", 0.1677, 0.6682, 0.0556], ["Si", 0.3333, 0.0001, 0.0554], ["Si", 0.1666, 0.167, 0.0539], ["Si", 0.3339, 0.4992, 0.0546], ["Si", 0.4992, 0.8332, 0.0557], ["Si", 0.5007, 0.332, 0.0543], ["Si", 0.6664, 0.6663, 0.0549], ["Si", 0.8334, 0.9987, 0.0549], ["Si", 0.6668, 0.1657, 0.0552], ["Si", 0.8333, 0.5005, 0.0549], ["Si", 0.9998, 0.8324, 0.0544], ["Si", 0.9999, 0.3338, 0.0553], ["C", 0.1667, 0.5, 0.0686], ["C", 0.3333, 0.8333, 0.0686], ["C", 0.1667, 1.0, 0.0686], ["C", 0.3333, 0.3333, 0.0686], ["C", 0.5, 0.6667, 0.0686], ["C", 0.5, 0.1667, 0.0686], ["C", 0.6667, 0.5, 0.0686], ["C", 0.8333, 0.8333, 0.0686], ["C", 0.6667, 1.0, 0.0686], ["C", 0.8333, 0.3333, 0.0686], ["C", 0.0, 0.6667, 0.0686], ["C", 0.0, 0.1667, 0.0686], ["Si", 0.1667, 0.5, 0.11], ["Si", 0.3333, 0.8333, 0.11], ["Si", 0.1667, 1.0, 0.11], ["Si", 0.3333, 0.3333, 0.11], ["Si", 0.5, 0.6667, 0.11], ["Si", 0.5, 0.1667, 0.11], ["Si", 0.6667, 0.5, 0.11], ["Si", 0.8333, 0.8333, 0.11], ["Si", 0.6667, 1.0, 0.11], ["Si", 0.8333, 0.3333, 0.11], ["Si", 0.0, 0.6667, 0.11], ["Si", 0.0, 0.1667, 0.11], ["C", 0.1667, 0.6667, 0.1238], ["C", 0.3333, 0.0, 0.1238], ["C", 0.1667, 0.1667, 0.1238], ["C", 0.3333, 0.5, 0.1238], ["C", 0.5, 0.8333, 0.1238], ["C", 0.5, 0.3333, 0.1238], ["C", 0.6667, 0.6667, 0.1238], ["C", 0.8333, 0.0, 0.1238], ["C", 0.6667, 0.1667, 0.1238], ["C", 0.8333, 0.5, 0.1238], ["C", 0.0, 0.8333, 0.1238], ["C", 0.0, 0.3333, 0.1238], ["Si", 0.1667, 0.6667, 0.165], ["Si", 0.3333, 0.0, 0.165], ["Si", 0.1667, 0.1667, 0.165], ["Si", 0.3333, 0.5, 0.165], ["Si", 0.5, 0.8333, 0.165], ["Si", 0.5, 0.3333, 0.165], ["Si", 0.6667, 0.6667, 0.165], ["Si", 0.8333, 0.0, 0.165], ["Si", 0.6667, 0.1667, 0.165], ["Si", 0.8333, 0.5, 0.165], ["Si", 0.0, 0.8333, 0.165], ["Si", 0.0, 0.3333, 0.165], ["C", 1.0, 0.5, 0.1786], ["C", 0.1667, 0.8333, 0.1786], ["C", 0.0, 0.0, 0.1786], ["C", 0.1667, 0.3333, 0.1786], ["C", 0.3333, 0.6667, 0.1786], ["C", 0.3333, 0.1667, 0.1786], ["C", 0.5, 0.5, 0.1786], ["C", 0.6667, 0.8333, 0.1786], ["C", 0.5, 1.0, 0.1786], ["C", 0.6667, 0.3333, 0.1786], ["C", 0.8333, 0.6667, 0.1786], ["C", 0.8333, 0.1667, 0.1786], ["Si", 1.0, 0.5, 0.22], ["Si", 0.1667, 0.8333, 0.22], ["Si", 0.0, 0.0, 0.22], ["Si", 0.1667, 0.3333, 0.22], ["Si", 0.3333, 0.6667, 0.22], ["Si", 0.3333, 0.1667, 0.22], ["Si", 0.5, 0.5, 0.22], ["Si", 0.6667, 0.8333, 0.22], ["Si", 0.5, 1.0, 0.22], ["Si", 0.6667, 0.3333, 0.22], ["Si", 0.8333, 0.6667, 0.22], ["Si", 0.8333, 0.1667, 0.22], ["C", 0.1667, 0.6667, 0.2337], ["C", 0.3333, 0.0, 0.2337], ["C", 0.1667, 0.1667, 0.2337], ["C", 0.3333, 0.5, 0.2337], ["C", 0.5, 0.8333, 0.2337], ["C", 0.5, 0.3333, 0.2337], ["C", 0.6667, 0.6667, 0.2337], ["C", 0.8333, 0.0, 0.2337], ["C", 0.6667, 0.1667, 0.2337], ["C", 0.8333, 0.5, 0.2337], ["C", 0.0, 0.8333, 0.2337], ["C", 0.0, 0.3333, 0.2337], ["H", 0.1667, 0.6667, 0.2571], ["H", 0.3333, 0.0, 0.2571], ["H", 0.1667, 0.1667, 0.2571], ["H", 0.3333, 0.5, 0.2571], ["H", 0.5, 0.8333, 0.2571], ["H", 0.5, 0.3333, 0.2571], ["H", 0.6667, 0.6667, 0.2571], ["H", 0.8333, 0.0, 0.2571], ["H", 0.6667, 0.1667, 0.2571], ["H", 0.8333, 0.5, 0.2571], ["H", 0.0, 0.8333, 0.2571], ["H", 0.0, 0.3333, 0.2571], ["Si", 0.7004, 0.3803, 0.6725], ["N", 0.2626, 0.5533, 0.7322], ["O", 0.9956, 0.5778, 0.882], ["O", 0.5713, 0.2607, 0.8089], ["Si", 0.36, 0.8005, 0.6578], ["O", 0.9494, 0.9854, 0.7347], ["O", 0.3336, 0.9361, 0.7879], ["O", 0.8578, 0.1637, 0.9659], ["O", 0.6272, 0.6645, 0.9209], ["O", 0.7324, 0.3902, 0.8624], ["O", 0.496, 0.5241, 0.7335], ["Al", 0.004, 0.8202, 0.6494], ["N", 0.0618, 0.9484, 0.8508], ["N", 0.9097, 0.3478, 0.922], ["Si", 0.3453, 0.9927, 0.9497], ["O", 0.7918, 0.0639, 0.772], ["Al", 0.9415, 0.0858, 0.6553], ["N", 0.1789, 0.358, 0.6351], ["Si", 0.3325, 0.3551, 0.6468], ["O", 0.1048, 0.4469, 0.8095], ["O", 0.1554, 0.8292, 0.6328], ["O", 0.4243, 0.8162, 0.7463], ["O", 0.6221, 0.183, 0.9164], ["Al", 0.2172, 0.6997, 0.7478], ["O", 0.8574, 0.2458, 0.7295], ["Al", 0.6129, 0.8149, 0.9301], ["O", 0.6644, 0.3673, 0.6373], ["O", 0.0709, 0.1318, 0.6815], ["O", 0.0537, 0.6156, 0.7207], ["O", 0.7086, 0.3228, 0.9656], ["Si", 0.6322, 0.4931, 0.7272], ["O", 0.2792, 0.0866, 0.6982], ["Al", 0.491, 0.9376, 0.7767], ["O", 0.0489, 0.2297, 0.7716], ["Si", 0.5181, 0.0387, 0.8966], ["Si", 0.0995, 0.444, 0.6528], ["O", 0.1362, 0.3713, 0.9614], ["O", 0.0037, 0.4835, 0.6317], ["O", 0.8554, 0.9354, 0.812], ["Si", 0.7268, 0.9116, 0.7899], ["O", 0.988, 0.8893, 0.9067], ["O", 0.5984, 0.4074, 0.6957], ["O", 0.7946, 0.0335, 0.6805], ["Si", 0.7422, 0.9659, 0.8869], ["O", 0.8735, 0.3675, 0.7786], ["O", 0.3263, 0.6822, 0.6314], ["Si", 0.965, 0.9916, 0.9288], ["O", 0.7763, 0.8561, 0.8701], ["O", 0.2065, 0.2391, 0.7319], ["O", 0.003, 0.3456, 0.6821], ["Si", 0.2205, 0.1984, 0.6971], ["O", 0.8078, 0.6578, 0.9638], ["Al", 0.6527, 0.8567, 0.6739], ["O", 0.3242, 0.6583, 0.9652], ["O", 0.3923, 0.169, 0.7602], ["Si", 0.8717, 0.5437, 0.8567], ["O", 0.5271, 0.4865, 0.9639], ["Si", 0.0694, 0.1113, 0.7536], ["Si", 0.0321, 0.4634, 0.8955], ["Al", 0.4621, 0.7043, 0.7203], ["O", 0.0532, 0.3779, 0.869], ["O", 0.8418, 0.6722, 0.864], ["O", 0.8471, 0.6833, 0.6339], ["O", 0.5774, 0.891, 0.8028], ["Si", 0.1432, 0.3246, 0.8004], ["O", 0.2151, 0.891, 0.7374], ["Si", 0.8002, 0.2122, 0.7622], ["O", 0.8616, 0.5175, 0.6803], ["O", 0.4772, 0.4929, 0.6338], ["O", 0.8569, 0.1222, 0.8753], ["O", 0.045, 0.1691, 0.9243], ["Si", 0.7375, 0.3325, 0.9303], ["O", 0.3415, 0.1364, 0.9627], ["Si", 0.2015, 0.9122, 0.7007], ["O", 0.9922, 0.9778, 0.6337], ["Si", 0.6679, 0.5694, 0.9413], ["O", 0.1036, 0.6443, 0.7775], ["O", 0.6353, 0.828, 0.967], ["O", 0.0337, 0.5388, 0.9663], ["O", 0.1966, 0.5826, 0.6736], ["O", 0.4651, 0.9518, 0.6376], ["Al", 0.3197, 0.4323, 0.7492], ["O", 0.331, 0.3524, 0.6821], ["Al", 0.6509, 0.2353, 0.8408], ["O", 0.3256, 0.2069, 0.6342], ["Al", 0.7925, 0.8103, 0.7346], ["N", 0.7992, 0.6446, 0.7259], ["O", 0.3037, 0.3935, 0.7867], ["O", 0.1326, 0.0323, 0.776], ["Si", 0.5542, 0.2531, 0.7745], ["N", 0.0637, 0.2038, 0.8288], ["Si", 0.9731, 0.2521, 0.9407], ["O", 0.5305, 0.0913, 0.8636], ["O", 0.3624, 0.9806, 0.9152], ["Al", 0.8227, 0.2024, 0.6932], ["Si", 0.2658, 0.0043, 0.7667], ["O", 0.6544, 0.79, 0.7098], ["O", 0.6893, 0.2299, 0.6806], ["Si", 0.001, 0.5067, 0.797], ["Si", 0.9433, 0.2386, 0.8492], ["O", 0.6757, 0.8394, 0.6364], ["O", 0.7104, 0.466, 0.9224], ["N", 0.0277, 0.816, 0.6889], ["N", 0.5735, 0.9123, 0.9], ["O", 0.2973, 0.8602, 0.6837], ["Si", 0.007, 0.0246, 0.8284], ["O", 0.6337, 0.3963, 0.7548], ["O", 0.6157, 0.1397, 0.7645], ["O", 0.9887, 0.9738, 0.963], ["O", 0.8801, 0.1747, 0.6329], ["O", 0.199, 0.854, 0.9641], ["Si", 0.9241, 0.8407, 0.8721], ["Si", 0.9297, 0.6475, 0.7047], ["O", 0.9355, 0.5531, 0.824], ["O", 0.4659, 0.7732, 0.6807], ["O", 0.8119, 0.23, 0.8308], ["O", 0.7036, 0.7872, 0.7676], ["Si", 0.1727, 0.544, 0.9506], ["Al", 0.1135, 0.4991, 0.7066], ["O", 0.1803, 0.5482, 0.9159], ["O", 0.4834, 0.9932, 0.966], ["O", 0.8, 0.9582, 0.9219]]}, "definitions": "The barrier for holes is the channel's valence edge less the insulator's, and that for electrons is the insulator's conduction edge less the channel's. By our own rule, the glass's valence edge passes over one filled level for every 20 anions, which in oxides usually puts it 0.2 to 0.7 eV under the highest, and with nitrogen can put it further. Its conduction edge passes over up to as many empty levels that are spread over fewer than ten atoms.", "run_times": ["r²SCAN and HSE06 on the channel's crystal (8 atoms): 8 s on 16 vCPUs (Intel Xeon).", "melt, quench and vibrations of the glass with PET-MAD, 6 runs (119 atoms): 1,341 to 2,160 s each on 4 vCPUs (AMD EPYC, Intel Xeon).", "r²SCAN relaxation of the glass in the DFT code, 6 runs (119 atoms): 107 to 405 s each on 16 vCPUs (AMD EPYC, Intel Xeon).", "levels of the glass in the DFT code, once with HSE06 and twice with dielectric-dependent PBE0, 6 runs (119 atoms): 224 to 442 s each on 16 vCPUs (AMD EPYC, Intel Xeon).", "melt and quench of the insulator on the channel with PET-MAD, 10 runs (290 atoms): 840 to 3,202 s each on 16 vCPUs (AMD EPYC, Intel Xeon).", "r²SCAN relaxation of the stack in the DFT code, 10 runs (386 atoms): 138 to 416 s each on 16 vCPUs (AMD EPYC, Intel Xeon)."]}